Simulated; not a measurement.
{"formula": "TlSrF5", "space_group": "C2/c", "property": "spin–orbit splittings at the band edges", "method": {"name": "r²SCAN with spin–orbit coupling", "program": "dft", "known_error": "In our tests on 11 semiconductors with no atom heavier than tellurium, r²SCAN's split-off energies were typically 5% under the measured ones (in Carrier and Wei, arXiv:cond-mat/0403409), while its gaps are usually too narrow, and its spin splittings have had only one test against measurement (Sakano et al., arXiv:1205.3005)."}, "notes": ["The bands, and so the gap, were made self-consistent with spin–orbit coupling, with no atom moved.", "The crystal has an inversion, which with time reversal keeps every level twofold, so no band's spins are split.", "The remaining notes are on the crystal's structure and ground state.", "The gap of a halide in r²SCAN is typically 25 to 35% too narrow, by our tests."], "values": {"r²SCAN_gap_without_the_coupling_eV": 3.56, "r²SCAN_gap_with_the_coupling_eV": 3.57, "valence_top_at": "Γ", "conduction_bottom_at": "Γ", "valence_spin_splitting_meV": 0, "valence_spin_splitting_coefficient_α_eV_Å": 0, "conduction_spin_splitting_meV": 0, "conduction_spin_splitting_coefficient_α_eV_Å": 0}, "structure": {"cell": {"a": 4.326, "b": 15.586, "c": 5.574, "beta": 92.6}, "sites": [["Tl", "4e", 0, 0.0766, 0.25], ["Sr", "4e", 0, 0.3251, 0.25], ["F", "4e", 0, 0.628, 0.25], ["F", "8f", 0.0078, 0.1894, -0.0011], ["F", "8f", 0.2399, 0.0372, 0.604]], "relaxed_in": "r²SCAN", "starting_structure": "a calculated one, made by putting other elements into a structure from the Materials Project or the Crystallography Open Database and relaxing it with the learned potential PET-OMat"}, "ground_state": {"method": "r²SCAN", "program": "dft", "energy_above_hull_meV_per_atom": 0, "magnetic_order": "none"}, "notes_on_the_results": {"notes": ["Without the coupling, neither edge is a threefold level that lies clear of the other bands, so no split-off energy is given."]}, "run_times": {"this_property": ["r²SCAN+SOC single point with band energies (14 atoms, 48 k-points, with a search for the band edges over many further k-points): 15 s on 16 vCPUs (Intel Xeon)."]}}